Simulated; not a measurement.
{"formula": "GeS2", "space_group": "Fdd2", "property": "effective masses", "method": {"name": "r²SCAN+rVV10 without spin–orbit coupling or phonons, as the bare bands' conductivity masses, averaged over each edge's carriers at 300 K", "program": "The DFT code and BoltzTraP2 26.3.1"}, "notes": ["A carrier's mass is the harmonic mean over directions.", "The distance to the next band is the least at one k-point, among the states within 0.1 eV of the edge.", "Coordinates of k are in the reciprocal axes of the conventional cell.", "The remaining notes are on the crystal's structure and ground state.", "The gap in r²SCAN+rVV10 is typically 20 to 30% too narrow, by our tests."], "caution": "Some of these results are doubtful; see the notes after them.", "structure": {"cell": {"a": 11.76, "b": 22.523, "c": 6.891}, "sites": [["Ge", "8a", 0, 0, 0], ["Ge", "16b", 0.1241, 0.1124, 0.2663], ["S", "16b", 0.0498, 0.4258, 0.3033], ["S", "16b", 0.0597, 0.3717, 0.8171], ["S", "16b", 0.0908, 0.2712, 0.4115]], "relaxed_in": "r²SCAN+rVV10", "starting_structure": "a calculated one from the Materials Project"}, "values": {"electron_mass_mₑ": 1.9, "electron_masses_by_direction_mₑ": {"along a": 1.6, "along b": 1.8, "along c": 2.5}, "electron_density_of_states_mass_mₑ": 3.7, "effective_density_of_conduction_states_at_300_K_per_cm3": 1.8e+20, "conduction_bottom_at": "near k = (0, 0.5, 0.17)", "distance_to_the_next_conduction_band_eV": 0.06, "hole_mass_mₑ": 7.8, "hole_masses_by_direction_mₑ": {"along a": 6.6, "along c": 7.5, "along b": 10}, "hole_density_of_states_mass_mₑ": 9.4, "effective_density_of_valence_states_at_300_K_per_cm3": 7.2e+20, "valence_top_at": "near k = (1, 1, 0.22)", "distance_to_the_next_valence_band_eV": 0.0}, "ground_state": {"method": "r²SCAN+rVV10", "program": "dft", "energy_above_hull_meV_per_atom": 7, "magnetic_order": "none"}, "notes_on_the_results": {"notes": ["The remaining notes are on the crystal's structure and ground state.", "The crystal lies 7 meV per atom above another structure of this formula, a measured one (COD 1528803) in space group I-42d."], "on_the_method": {"known_error": "We have no test on bands as narrow as its holes', whose masses depend strongly on the functional, and whose real carriers often hop as small polarons, while in our tests the electrons' masses of 12 semiconductors were 8% off HSE06's."}}, "run_times": {"this_property": ["r²SCAN+rVV10 single point with band energies, 6 runs (18 atoms, 20 k-points): from 14 s (bands at 30 k-points) to 83 s (bands at 320 k-points) on 16 vCPUs (AMD EPYC), summing to 5.0 min.", "r²SCAN+rVV10 single point with band energies (18 atoms, 20 k-points, bands at 2 k-points): 32 s on 4 vCPUs (AMD EPYC).", "BoltzTraP2, band interpolation and Boltzmann transport (18 atoms, 12 bands, 521 irreducible k-points): 12 s on 4 vCPUs (AMD EPYC).", "Together these used 84 vCPU-minutes."]}}